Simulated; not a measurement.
{"film": "amorphous InGaZnO₄ of low density (5.53 g/cm³)", "defect": "an oxygen vacancy", "method": "Plane-wave PAW DFT in VASP 6.6.1, with the potentials In_d, Ga_d_GW, Zn, O and H, at 450 eV, in a periodic amorphous cell of about 72 metal atoms, made self-consistent at the one k-point (¼, ¼, ¼). Each run begins with a rough one in PBEsol, which in a charged cell gives a BRMIX warning, as it starts from neutral atoms. Every run is a single point at a structure that r²SCAN relaxed in our DFT code, in a cell that a learned potential had quenched. A defect's structure is a minimum from a search about one site. It needn't be the lowest there, nor its charge the stable one. The cell has one defect for about 100 O, and a uniform background cancels any charge. Its O are matched to the perfect film's by the least movement, which also names any vacant site, and a distance from the defect is from the nearest of that site and its H. r²SCAN and LAK are meta-GGAs, and HSE06 is a screened hybrid. A shift is a core electron's binding energy, as XPS sees it, less its element's mean in the perfect cell. An initial-state shift has no hole, and is that of the depth of r²SCAN's 1s level, for the metals too. A shift with the hole comes from the cost in total energy of taking an electron from one atom's O 1s, In 3d, Ga 2p or Zn 2p shell and out of the cell, while the valence electrons relax, without spin, and the atoms and the other core electrons are held. That cost less the 1s level's depth is set against its mean over eight O, or two atoms of that metal, drawn at random from the perfect cell, and the difference is added to the initial-state shift. A defect's cell is aligned with the perfect one on the levels of the half of the atoms that lie furthest from the defect. The atoms described are any hydroxyl's O, the nearest metal to any H on metal and, where electrons are trapped, the nearby metal or pair of metals whose spheres gain most s electrons in r²SCAN. Beside an H, those must also match the metals that hold the electrons in our DFT code. If that leaves no O or no metal, the most changed one is added, which is that within 4 Å whose 1s level the defect moves most, up or down. In, Ga and Zn count as bonded to O within 2.65, 2.35 and 2.5 Å, and to H within 2.45, 2.2 and 2.25, and H to O within 1.3.", "film's_making": "The film is modelled by 8 cubic, periodic and stoichiometric cells of 168 atoms, with no surface and no hydrogen of their own. A learned potential cooled each from a melt, at 10 K/ps from 1,900 to 700 K, in a swollen box that it then released, which left it less dense, with wider voids. r²SCAN relaxed the cells to zero pressure, though a cube keeps a shear stress of about 1 GPa, and aged them: it put a vacancy (neutral, and +2) or a proton at each O, or a hydride beside each metal atom, relaxed, undid that and relaxed again, and kept any form that was over 0.04 eV lower with no O–O or metal–metal bond. A wider search can still find lower ones. A sputtered or ALD film isn't made so, and its structure may differ.", "known_errors": "An initial-state shift can have the wrong sign beside a defect: in our first 450 or so defects, r²SCAN's hole added 0.4 to 1.0 eV at a hydroxyl, and took 0.3 to 1.0 eV from a metal with trapped electrons, 0.2 ± 0.1 from a hydride's metal and 0.1 ± 0.2 from an O beside a vacancy. Beside a charged defect that was alone, with no free carriers, the shifts would be roughly 0.2 eV higher for each positive charge and lower for each negative one, which can be 100% of them, and that isn't added. The few drawn atoms leave the zero of the shifts with a hole unsure by about 0.04 eV, or 8% of a shift of 0.5 eV. In five defects' cells, a cutoff of 600 eV or four k-points moved r²SCAN's shifts by at most 0.01 eV, or 2% of their mean size. Between gases, such shifts were within about 5% of those of PySCF with all electrons, though each metal had only two or three gases. No larger cell was tried, and no second code has repeated a film.", "lab_check": "Against hydroxyls' measured O 1s shifts in eight crystalline hydroxides and oxyhydroxides, r²SCAN's were 14% (0.16 eV) off on average, mostly too small, which passes our bar of 25%. LAK's and HSE06's were 12% off. In amorphous InGaZnO₄, ZnGa₂O₄ and ZnAl₂O₄, seven separations of O 1s from a metal's line, less the same in that metal's own oxide, were 92% (0.23 eV) off in r²SCAN, which misses that bar, though the sources themselves scatter by 0.1 to 0.3 eV. The shifts of metal–metal bonds in GaSe and InSe had the right sign and were 33% too small, but are too few for a test. No shift at a vacancy or a hydride was checked.", "series": "XPS shifts: oxygen vacancies in amorphous InGaZnO₄ of low density (5.53 g/cm³)", "cell": {"name": "cell 1, site 110", "atoms_with_no_defect": "In24 Ga24 Zn24 O96", "side_Å": 13.11, "film's_density_g/cm³": 5.53}, "charge": "0", "metals_about_the_vacant_site_in_the_perfect_film": "InGaZn", "atoms_within_4_Å_of_the_defect_or_described_below,_by_their_numbers_in_this_cell,_xyz_in_Å": "the vacant site: 0.00 0.00 0.00; Ga 33: -0.06 0.68 1.41; In 21: 1.66 -0.67 -0.34; Zn 53: -1.33 1.00 -0.83; O 90: -1.70 1.57 1.13; O 110: 0.14 2.17 -1.40; O 122: -0.05 -0.57 2.71; O 156: -1.92 -0.46 -1.99; O 113: 1.21 1.99 1.71; O 100: 1.32 -2.63 0.42; Zn 70: 1.28 2.83 -0.04; Zn 52: -0.23 -0.85 -3.02; O 116: 1.55 -1.30 -2.49; O 131: 3.13 -0.35 1.47; In 23: 0.81 -2.50 2.51; O 144: -2.65 2.14 -1.69; O 73: 3.77 -0.60 -1.01", "about_this_form": ["The film doesn't go back once this defect is undone, so its changes include a lasting rearrangement."], "atoms": [{"line": "O 1s of atom 113", "is": "the most changed O within 4 Å", "neighbours_(and_how_many_O_each_metal_has)": "Ga at 1.85 Å (3 O), Zn at 1.94 Å (4 O), In at 2.12 Å (6 O)", "from_the_defect_Å": 2.89, "in_the_perfect_film": "Ga at 1.90 Å (4 O), Ga at 1.94 Å (5 O), Zn at 1.99 Å (4 O), In at 2.24 Å (6 O)", "moved_from_there_Å": 0.16, "initial-state_shift_in_r²SCAN_eV": -0.36, "of_which_the_change_from_the_perfect_film_eV": -0.75, "shift_with_the_hole_eV": {"r²SCAN": -0.38, "LAK": -0.42, "HSE06": -0.4}}, {"line": "In 3d of atom 21", "is": "a metal with a share of the trapped electrons", "neighbours": "O at 2.14, 2.21, 2.24 and 2.36 Å; nearest metal Ga at 2.80 Å", "from_the_defect_Å": 1.82, "in_the_perfect_film": "O at 2.06, 2.07, 2.13, 2.17 and 2.26 Å; nearest metal Zn at 3.23 Å", "moved_from_there_Å": 0.26, "s_electrons_gained_in_r²SCAN": 0.13, "initial-state_shift_in_r²SCAN_eV": 0.2, "of_which_the_change_from_the_perfect_film_eV": 0.04, "shift_with_the_hole_eV": {"r²SCAN": -0.4, "LAK": -0.38, "HSE06": -0.46}}, {"line": "Ga 2p of atom 33", "is": "a metal with a share of the trapped electrons", "neighbours": "O at 1.81, 1.85 and 1.89 Å; nearest metal Zn at 2.59 Å", "from_the_defect_Å": 1.56, "in_the_perfect_film": "O at 1.80, 1.84, 1.84 and 1.90 Å; nearest metal Zn at 2.83 Å", "moved_from_there_Å": 0.44, "s_electrons_gained_in_r²SCAN": 0.06, "initial-state_shift_in_r²SCAN_eV": 0.03, "of_which_the_change_from_the_perfect_film_eV": -0.06, "shift_with_the_hole_eV": {"r²SCAN": -0.6, "LAK": -0.64, "HSE06": -0.6}}], "other_atoms_within_4_Å": {"columns": "the atom (and its neighbours), its distance from the defect in Å, its initial-state shift in r²SCAN, and the change in that from the perfect film, in eV", "rows": ["Zn 53 (4 O) 1.85 0.13 0.34", "O 90 (InGaZn2, was InGaZn) 2.58 0.02 0.15", "O 110 (GaZn2) 2.59 -0.23 0.06", "O 122 (InGaZn, was InGa2Zn) 2.77 -0.19 -0.54", "O 156 (In2Zn2) 2.80 0.09 0.17", "O 100 (In3Zn) 2.97 -0.21 -0.15", "Zn 70 (4 O) 3.11 0.01 -0.28", "Zn 52 (4 O) 3.15 0.13 -0.20", "O 116 (In2Zn2) 3.21 -0.05 -0.24", "O 131 (InGa2) 3.48 -0.14 -0.43", "In 23 (5 O) 3.64 -0.35 -0.10", "O 144 (InZn3) 3.81 -0.47 -0.07", "O 73 (In2GaZn) 3.95 0.19 -0.23"]}, "initial-state_shifts_in_r²SCAN_of_the_cell's_95_O": {"mean_change_from_the_perfect_film_of_the_10_within_4_Å_eV": -0.2, "greatest_eV": {"here": 1.05, "at_the_same_sites_in_the_perfect_film": 1.17}, "number_over_+0.8_eV": {"here": 1, "at_the_same_sites_in_the_perfect_film": 2}}, "mean_seconds_for_one_hole_on_16_vCPUs,_with_the_last_two_starting_from_r²SCAN's_orbitals": {"the start in PBEsol": 213, "r²SCAN": 382, "LAK": 501, "HSE06": 2556}, "run_times": ["r²SCAN ground state, with core levels and field gradients, in VASP, 2 runs (167 to 168 atoms): 844 to 1,008 s each on 16 vCPUs (AMD EPYC).", "single points with a core hole in r²SCAN, then LAK, then HSE06, in VASP, 3 runs (167 atoms): 3,451 to 3,880 s each on 16 vCPUs (AMD EPYC).", "LAK ground state, with core levels and field gradients, in VASP (167 atoms): 814 s on 16 vCPUs (AMD EPYC).", "HSE06 ground state, with core levels and field gradients, in VASP (167 atoms): 3,347 s on 16 vCPUs (AMD EPYC)."]}